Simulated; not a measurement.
{"formula": "Ca6Si2O", "space_group": "Fm-3m", "property": "phonon spectrum", "method": {"name": "harmonic phonons by finite displacements in r²SCAN", "program": "Our DFT code for the forces and phonopy 4.13 for the interpolation, with our own scripts for the force constants and sums", "known_error": "In our tests of r²SCAN, 11 of 136 crystals with a measured structure had an imaginary mode, and in 7 crystals whose lowest mode was at 20i to 73i cm⁻¹, VASP's lay within 9 cm⁻¹ of it."}, "notes": ["The force constants are from frozen waves at 3 distinct wavevectors, on a superlattice that is at least 13 Å across.", "The LO–TO splitting is from Born charges and ε∞ found by perturbation theory in our DFT code with r²SCAN.", "The optical frequencies at Γ are without the shift of the longitudinal modes.", "The zone's boundary is listed only where a wave doubles the cell.", "The dispersion's lines are in the reciprocal axes of the conventional cell, and run from Γ up to the wave that doubles the primitive cell. A point with * is interpolated, which is least sure for the lowest branches, and can make a real mode imaginary. At ζ = 0 the longitudinal modes have their shift for that direction.", "A negative frequency is an imaginary one."], "caution": "Some of these results are doubtful; see the notes after them.", "structure": {"cell": {"a": 9.538}, "sites": [["Ca", "24e", 0.2462, 0, 0], ["Si", "8c", 0.25, 0.25, 0.25], ["O", "4a", 0, 0, 0]], "relaxed_in": "r²SCAN", "starting_structure": "a calculated one from the Alexandria database"}, "values": {"has_imaginary_modes": true, "most_imaginary_frequency_cm-1": -68, "most_imaginary_at": "Γ", "highest_frequency_cm-1": 387, "optical_frequencies_at_gamma_cm-1": [-68, -68, -68, 117, 117, 117, 140, 140, 140, 165, 165, 165, 183, 183, 210, 210, 210, 259, 259, 259, 334, 365, 365, 365], "highest_longitudinal_frequency_at_gamma_cm-1": 386, "frequencies_at_zone_boundary_cm-1": {"X": [-61, 87, 87, 117, 129, 129, 129, 129, 140, 140, 143, 143, 144, 179, 179, 180, 184, 191, 218, 234, 243, 243, 254, 306, 366, 366, 377], "L": [54, 54, 59, 59, 66, 74, 151, 154, 154, 157, 157, 157, 157, 163, 170, 170, 198, 210, 217, 217, 229, 229, 271, 314, 366, 366, 386]}, "dispersion_cm-1": {"(ζ, 0, 0)": {"ζ = 0": [-68, -68, -68, 0, 0, 0, 117, 117, 117, 140, 140, 165, 165, 165, 183, 183, 208, 210, 210, 210, 259, 259, 262, 334, 365, 365, 386], "ζ = 1/2*": [-66, 45, 45, 64, 64, 106, 116, 124, 124, 143, 143, 158, 164, 164, 183, 195, 195, 196, 216, 222, 252, 252, 256, 321, 366, 366, 383], "ζ = 1": [-61, 87, 87, 117, 129, 129, 129, 129, 140, 140, 143, 143, 144, 179, 179, 180, 184, 191, 218, 234, 243, 243, 254, 306, 366, 366, 377]}, "(ζ, ζ, 0)": {"ζ = 0": [-68, -68, -68, 0, 0, 0, 117, 117, 117, 140, 140, 165, 165, 165, 183, 183, 208, 210, 210, 210, 259, 259, 262, 334, 365, 365, 386], "ζ = 1/2*": [33, 58, 60, 63, 90, 106, 112, 126, 145, 150, 156, 157, 162, 169, 176, 191, 206, 209, 209, 212, 231, 243, 267, 313, 366, 369, 382], "ζ = 1": [-61, 87, 87, 117, 129, 129, 129, 129, 140, 140, 143, 143, 144, 179, 179, 180, 184, 191, 218, 234, 243, 243, 254, 306, 366, 366, 377]}, "(ζ, ζ, ζ)": {"ζ = 0": [-68, -68, -68, 0, 0, 0, 117, 117, 117, 140, 140, 165, 165, 165, 183, 183, 208, 210, 210, 210, 259, 259, 262, 334, 365, 365, 386], "ζ = 1/4*": [-41, -37, -37, 51, 51, 94, 105, 128, 128, 146, 146, 164, 164, 167, 187, 187, 205, 205, 206, 211, 249, 249, 266, 324, 365, 365, 387], "ζ = 1/2": [54, 54, 59, 59, 66, 74, 151, 154, 154, 157, 157, 157, 157, 163, 170, 170, 198, 210, 217, 217, 229, 229, 271, 314, 366, 366, 386]}}, "density_of_states": {"bin_width_cm-1": 20, "percent_of_modes": [0, 1, 3, 5, 5, 6, 6, 15, 10, 6, 12, 6, 3, 3, 0, 3, 1, 0, 9, 2], "percent_imaginary": 3.0}, "mean_frequency_cm-1": null, "zero_point_energy_meV_per_atom": null, "vibrational_entropy_J_per_K_mol_atoms": null, "isochoric_heat_capacity_J_per_K_mol_atoms": null}, "ground_state": {"method": "r²SCAN", "program": "our DFT code", "energy_above_hull_meV_per_atom": 89, "magnetic_order": "none"}, "notes_on_the_results": {"notes": ["There are imaginary modes at 2 of the 3 wavevectors that were calculated. The lowest calculated mode is 68i cm⁻¹ at Γ. It has 100% of its kinetic energy on Ca. Ca moves furthest. So the crystal would distort at 0 K, unless zero-point motion prevents it. Heat can make such a structure stable, which harmonic phonons can't show.", "The sums over the modes don't count as values, since they need every mode to be real. With every imaginary mode, which is 3.0% of all, taken as a real one of the same size, the sums over the zone give a mean frequency of 184 cm⁻¹, a zero-point energy of 34.3 meV per atom, and at 298 K an entropy of 32.6 and a heat capacity of 23.1 J/(K·mol of atoms). The lowest gap in the spectrum runs from 271 to 302 cm⁻¹.", "The remaining notes are on the crystal's structure and ground state.", "Another structure of this formula, one from Alexandria in space group P2_1/c, lies 22 meV per atom below the crystal.", "In r²SCAN, a gap as narrow as this crystal's is often half the real one, or less."]}, "run_times": {"this_property": ["Our DFT code, r²SCAN single point (9 atoms, 6×6×6 k-mesh): 9 s on 4 vCPUs (AMD EPYC).", "Our DFT code, r²SCAN single point, 11 runs: from 9 s (9 atoms, 6×6×6 k-mesh) to 27 s (18 atoms, 108 k-points) on 16 vCPUs (AMD EPYC), summing to 3.2 min.", "Our DFT code, r²SCAN DFPT permittivity and Born charges with their ground state (9 atoms, 6×6×6 k-mesh, 14×14×14 k-mesh for the density and further k-points of its own for the field's response): 68 s on 16 vCPUs (AMD EPYC).", "phonopy, phonon spectrum and thermal properties from given force constants (9 atoms): 2 s on 4 vCPUs (AMD EPYC).", "phonopy, phonon density of states from given force constants (9 atoms): 2 s on 4 vCPUs (AMD EPYC).", "phonopy, phonon dispersion from given force constants (9 atoms): 2 s on 4 vCPUs (AMD EPYC).", "Together these used 71 vCPU-minutes."]}}